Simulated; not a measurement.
{"formula": "YCrO3", "space_group": "Pnma", "property": "orbital make-up of the electronic states", "method": {"name": "r²SCAN+U (U = 1 eV on Cr), with Löwdin's projections of the states", "program": "our DFT code", "known_error": "In our tests on eleven compounds of Cr to Ni, VASP's U, which acts on other orbitals than our DFT code's, gave the d states 1 to 9 points more of the valence edge, in one made the lowest empty state another band's, and moved the d states' centre up by up to 0.4 eV and the anion's p down by up to 0.6 in the five where those were compared, while another choice of orbitals often changes a share by 10 to 60% of itself."}, "notes": ["Our DFT code projects the states on free atoms' orbitals, made orthogonal by Löwdin's method, and our own script averages over energy, so counts and shares are approximate.", "A shell's centre is the mean energy of the middle 80% of its filled states, over all its element's atoms, and its marks are the means around their 10% and 90% points. Its count includes its share of the bonds, so a formally empty shell has one too.", "What a shell has below the lowest energy that is counted, as in the 2s bands of N, O and F, is left out, so its count can be short.", "Energies are from the valence-band top, and states are counted down to −12 eV. A shell may have gaps between its marks, so its centre is a mean and needn't be a level. Weight in a distant band can pull a mark far out, and the centre too.", "The U lowers the filled states of the shell that it acts on and raises the empty ones, so these figures depend on its size.", "The shares of the highest filled and the lowest empty state are means over any states that are degenerate with them. Those within 0.3 eV can differ, since a flatter band nearby can outweigh that state.", "The rest of the states lies in shells that aren't named, such as most elements' outer s, or in no orbital, as between the atoms. Most metals' empty p shells aren't projected on, so their neighbours' counts and shares take in part of that weight.", "The d shell of Y is wide enough to take in part of the neighbours' states, so its weight in the filled states can be too high.", "The remaining notes are on the crystal's structure and ground state.", "In our tests on oxides, the gap in r²SCAN with a U missed measured ones by 0.5 eV on average, and was about as often too wide as too narrow.", "r²SCAN+U can choose the wrong magnetic order, or give one to a crystal that really has none."], "values": {"filled_shells": {"Y 4d": {"electrons_per_atom": 1.2, "centre_eV": -3.75, "lower_mark_eV": -5.4, "upper_mark_eV": -1.6}, "Cr 3d": {"electrons_per_atom": 4.1, "centre_eV": -2.29, "lower_mark_eV": -5.0, "upper_mark_eV": -0.2}, "O 2p": {"electrons_per_atom": 5.0, "centre_eV": -3.27, "lower_mark_eV": -5.1, "upper_mark_eV": -1.4}}, "shares_within_0.3_eV_of_the_valence_band_top_percent": {"Cr 3d": 57, "O 2p": 38, "Y 4d": 2, "the rest": 3}, "shares_within_0.3_eV_of_the_conduction_band_bottom_percent": {"Cr 3d": 81, "O 2p": 8, "Y 4d": 3, "the rest": 9}, "shares_of_the_highest_filled_state_percent": {"Cr 3d": 55, "O 2p": 41, "Y 4d": 2, "the rest": 2}, "shares_of_the_lowest_empty_state_percent": {"Cr 3d": 82, "Y 4d": 5, "O 2p": 5, "the rest": 8}}, "structure": {"cell": {"a": 5.532, "b": 7.548, "c": 5.246}, "sites": [["Y", "4c", 0.0671, 0.25, 0.4821], ["Cr", "4a", 0, 0, 0], ["O", "4c", 0.4638, 0.25, 0.6065], ["O", "8d", 0.1985, 0.5544, 0.6937]], "relaxed_in": "r²SCAN+U (U = 1 eV on Cr)", "starting_structure": "a calculated one from the Materials Project"}, "ground_state": {"method": "r²SCAN+U", "program": "our DFT code", "energy_above_hull_meV_per_atom": 0, "magnetic_order": "antiferromagnetic"}, "run_times": {"this_property": ["Our DFT code, r²SCAN+U single point with density of states (20 atoms, 100 k-points, 880-point k-mesh for the density of states, spin-polarised): 97 s on 16 vCPUs (AMD EPYC)."]}}